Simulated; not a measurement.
{"formula": "MgAu2Zn4", "space_group": "P4_2/mnm", "property": "Mössbauer parameters", "of": {"nucleus": "197Au"}, "method": {"name": "r²SCAN", "program": "dft", "known_error": "Those of linear gold(I) were 11 to 38% too small, and those of square-planar gold(III) up to 1.9 mm/s off, most of all where the measured one is near zero."}, "notes": ["Spin–orbit coupling is left out, which can move the gradients at and beside Au. In our tests it moved some heavy elements' by next to nothing, and Bi's in Bi₂Se₃ by over half.", "The line was fitted to shifts from −1.47 to +2.45 mm/s, so one outside that range may be further off."], "values": {"sites": {"Au": {"isomer_shift_mm_per_s": null, "quadrupole_splitting_mm_per_s": 2.84, "Vzz_1e21_V_per_m2": 26.7, "asymmetry": 0.06, "Vzz_axis": "at right angles to c"}}}, "structure": {"cell": {"a": 7.435, "c": 4.218}, "sites": [["Mg", "2a", 0, 0, 0], ["Au", "4f", 0.3221, 0.3221, 0], ["Zn", "8i", 0.129, 0.6163, 0]], "relaxed_in": "r²SCAN", "starting_structure": "a calculated one from the Alexandria database"}, "ground_state": {"method": "r²SCAN", "program": "dft", "energy_above_hull_meV_per_atom": 24, "magnetic_order": "none"}, "notes_on_the_results": {"notes": ["The parameters are for atoms at rest. Velocities are for the γ ray of 77.3 keV. The splitting has the sign of eQVzz, for the ground level's tabulated quadrupole moment Q of +547 mb (Stone, IAEA, INDC(NDS)-0833, 2021).", "At Au the isomer shift comes out as +4.35 mm/s.", "By Löwdin's projections in the DFT code, Au's d orbitals hold 9.80 electrons, and dxy + dx²−y² − (dxz + dyz)/2 − dz² is −0.05, with z along the axis of Vzz. These counts move charge from anions to cations, so they compare only between sites with like neighbours, and to about 0.03 electron. A positive imbalance makes Vzz more positive, but uneven p orbitals, which aren't counted, often outweigh it.", "The isomer shift is against a source in Pt, from the density at the nucleus by a straight line that is fitted to the measured shifts of 12 sites. It misses those by nearly a fifth of their range, so the shift isn't given as a value."]}, "run_times": {"this_property": ["r²SCAN single point with electric field gradients (14 atoms, 784 k-points): 76 s on 4 vCPUs (Intel Xeon).", "r²SCAN single point with electric field gradients on a coarser k-mesh as a check (14 atoms, 384 k-points): 33 s on 4 vCPUs (Intel Xeon).", "r²SCAN single point (14 atoms, 384 k-points): 43 s on 4 vCPUs (AMD EPYC).", "Together these used 10 vCPU-minutes."]}}